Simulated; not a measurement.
{"formula": "La2I3Cl3", "space_group": "P-6", "property": "band gap", "method": {"name": "HSE06, without phonons or spin–orbit coupling, but for the values that name the coupling", "program": "dft", "known_error": "In our tests on 150 semiconductors to which it gave 1 to 4 eV, HSE06 missed the measured gap by 0.3 eV on average, and was up to about 1 eV too narrow in ionic ones."}, "notes": ["The change that spin–orbit coupling makes to the gap is from HSE06 made self-consistent with it.", "In our tests on 16 gaps under 4 eV, HSE06 with the coupling was 0.2 eV narrower than measured on average, and it can be 1 eV narrower in an ionic crystal."], "values": {"band_gap_eV": 3.85, "gap_type": "direct", "valence_top_at": "Γ", "conduction_bottom_at": "Γ", "least_direct_gap_eV": 3.85, "band_gap_with_spin_orbit_eV": 3.55, "least_direct_gap_with_spin_orbit_eV": 3.55}, "structure": {"cell": {"a": 8.081, "c": 4.488}, "sites": [["La", "1a", 0, 0, 0], ["La", "1d", "1/3", "2/3", 0.5], ["I", "3j", 0.0024, 0.4169, 0], ["Cl", "3k", 0.0114, 0.7662, 0.5]], "relaxed_in": "r²SCAN+rVV10", "starting_structure": "a calculated one from the Open Quantum Materials Database"}, "ground_state": {"method": "r²SCAN+rVV10", "program": "dft", "energy_above_hull_meV_per_atom": 22, "band_gap_eV": 3.11, "band_gap_with_spin_orbit_eV": 2.84, "magnetic_order": "none"}, "run_times": {"this_property": ["HSE06 single point with band energies (8 atoms, 45 k-points, bands at 4 k-points): 13 s on 16 vCPUs (AMD EPYC).", "HSE06 single point (8 atoms, 16 k-points): 8 s on 16 vCPUs (AMD EPYC).", "HSE06+SOC single point (8 atoms, 16 k-points): 32 s on 16 vCPUs (AMD EPYC).", "Together these used 14 vCPU-minutes."]}}